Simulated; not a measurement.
{"series": "Sharp joins with Al3Nb(112)", "what_changes": "the other conductor, and with it the match of the lattices", "about": "These values are gathered from the members' own records, and the series may have further members that aren't given here. A pair of members is compared in the methods that have both. The methods disagree on it if two put it in opposite orders, each by more than any stated margin, and it's otherwise too close to tell if one is within that margin. Signs are counted likewise. A percentage is null where the mean size is within the margin. Agreement between methods doesn't show that they're right.", "quantities": [{"quantity": "the specific resistance at 300 K, in fΩ m²", "methods_and_checks": [{"for": ["Cu(111)", "Ir(111)", "Mo(110)", "Rh(111)", "Ru(0001)", "W(110)"], "about": "Landauer transmission at zero bias between perfect leads, by plane-wave DFT, with every method on one structure. The value is 1/G − (1/G₁ + 1/G₂)/2, where G₁ and G₂ are the ballistic conductances of the two leads alone. This method missed its lab check. On sharp joins of 27 pairs of elemental metals, the main method differed from the resistances measured in cold, mostly sputtered multilayers by a factor of 1.8 on average, with 16 too high, and several off by over threefold. A magnet counted by a quarter of the sum of its two spins' resistances. Without the 4 pairs that mix most in those samples the mean factor was 1.6. Where two pairs' measurements differ by over 75%, it ordered them rightly 83% of the time. Through a layer of h-BN it was many orders of magnitude under the one measurement, whose transferred sheet may not have been in clean contact. We found no usable measurement for a conducting liner, a residue or a compound's join."}, {"for": ["Co(0001)"], "about": "Landauer transmission at zero bias between perfect leads, by plane-wave DFT, with every method on one structure. The value is 1/G − (1/G₁ + 1/G₂)/2, where G₁ and G₂ are the ballistic conductances of the two leads alone. In a magnet each spin's resistance is found alone, and the two are combined in parallel. This method missed its lab check. On sharp joins of 27 pairs of elemental metals, the main method differed from the resistances measured in cold, mostly sputtered multilayers by a factor of 1.8 on average, with 16 too high, and several off by over threefold. A magnet counted by a quarter of the sum of its two spins' resistances. Without the 4 pairs that mix most in those samples the mean factor was 1.6. Where two pairs' measurements differ by over 75%, it ordered them rightly 83% of the time. Through a layer of h-BN it was many orders of magnitude under the one measurement, whose transferred sheet may not have been in clean contact. We found no usable measurement for a conducting liner, a residue or a compound's join."}], "members": [{"member": "Cu(111)", "note": "15:3 cells of Cu:Al3Nb, with their closest rows 11° apart and strains of up to 2.1%. In r²SCAN, PBEsol and LAK: a crystal has few channels. ", "r²SCAN": 7.1, "PBEsol": 6.46, "LAK": 7.67}, {"member": "Co(0001)"}, {"member": "Ir(111)", "note": "13:3 cells of Ir:Al3Nb, with their closest rows 21° apart and strains of up to 2.2%. In r²SCAN, PBEsol, LAK and PBEsol+SOC: a crystal has few channels. ", "r²SCAN": 8.6, "PBEsol": 7.81, "LAK": 9.17, "PBEsol+SOC": 8.06}, {"member": "Mo(110)", "note": "12:3 cells of Mo:Al3Nb, with their closest rows 0° apart and strains of up to 0.7%. In r²SCAN, PBEsol and LAK: a crystal has few channels. ", "r²SCAN": 9.27, "PBEsol": 8.25, "LAK": 9.64}, {"member": "Rh(111)", "note": "13:3 cells of Rh:Al3Nb, with their closest rows 21° apart and strains of up to 2.4%. In r²SCAN, PBEsol and LAK: a crystal has few channels. ", "r²SCAN": 9.29, "PBEsol": 8.31, "LAK": 10.1}, {"member": "Ru(0001)", "note": "13:3 cells of Ru:Al3Nb, with their closest rows 21° apart and strains of up to 2.0%. In r²SCAN, PBEsol and LAK: a crystal has few channels. Other forms, in r²SCAN: 8.88 (0.01 J/m² higher).", "r²SCAN": 8.59, "PBEsol": 7.77, "LAK": 9.25}, {"member": "W(110)", "note": "12:3 cells of W:Al3Nb, with their closest rows 0° apart and strains of up to 1.0%. In r²SCAN, PBEsol, LAK and PBEsol+SOC: a crystal has few channels. ", "r²SCAN": 11.6, "PBEsol": 9.92, "LAK": 13.4, "PBEsol+SOC": 10.5}]}, {"quantity": "the work of adhesion (the least, where several interfaces were parted), in J/m²", "methods_and_checks": ["Plane-wave DFT, at 0 K, with the other methods as single points. Works of adhesion missed our lab check, on 12 similar pairs, nearly all with Cu. Clean cells at 0 K differed from the measurements, most of which were made hot, by 99% of their size on average (10 too high)."], "members": [{"member": "Cu(111)", "note": "15:3 cells of Cu:Al3Nb, with their closest rows 11° apart and strains of up to 2.1%.", "r²SCAN": 2.85, "PBEsol": 3.02, "RPBE": 2.24}, {"member": "Co(0001)"}, {"member": "Ir(111)", "note": "13:3 cells of Ir:Al3Nb, with their closest rows 21° apart and strains of up to 2.2%.", "r²SCAN": 4.29, "PBEsol": 4.46, "RPBE": 3.63}, {"member": "Mo(110)", "note": "12:3 cells of Mo:Al3Nb, with their closest rows 0° apart and strains of up to 0.7%.", "r²SCAN": 4.16, "PBEsol": 4.33, "RPBE": 3.59}, {"member": "Rh(111)", "note": "13:3 cells of Rh:Al3Nb, with their closest rows 21° apart and strains of up to 2.4%.", "r²SCAN": 4.2, "PBEsol": 4.43, "RPBE": 3.56}, {"member": "Ru(0001)", "note": "13:3 cells of Ru:Al3Nb, with their closest rows 21° apart and strains of up to 2.0%.", "r²SCAN": 4.04, "PBEsol": 4.26, "RPBE": 3.43}, {"member": "W(110)", "note": "12:3 cells of W:Al3Nb, with their closest rows 0° apart and strains of up to 1.0%.", "r²SCAN": 4.43, "PBEsol": 4.56, "RPBE": 3.83}]}]}